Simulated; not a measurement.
{"material": "amorphous In₆₇Sn₃₃ oxide", "nominal_atomic_percent": {"In": 25.14, "O": 62.48, "Sn": 12.38}, "how_its_cells_were_made": "The learned potential PET-MAD-S 1.6 cooled 6 melts of about 100 atoms (starting temperature 3700 to 4100 K) at 81 to 91 K/ps, with its pressure corrected to DFT's, to 45% of their starting temperature, and then to 300 K in a few ps. VASP, in r²SCAN+rVV10 without spin, then relaxed each glass's atoms and volume at 0 K. Springs kept the hot anions from pairing. So fast a quench leaves more disorder than a real glass has, and the composition may really crystallise or unmix.", "cell": "Number 4 of 6. One cell's values scatter about the glass's.", "atoms_in_the_cell": {"In": 26, "O": 65, "Sn": 13}, "structure": {"method": "A learned potential's quench, last relaxed in r²SCAN+rVV10 by our DFT code.", "cubic_cell_side_angstrom": 11.051, "positions_angstrom": {"In": [[5.45, 10.48, 6.91], [3.16, 10.31, 10.44], [0.57, 9.3, 1.98], [5.61, 3.4, 6.69], [3.48, 7.14, 1.83], [3.34, 10.16, 3.38], [2.31, 4.14, 0.87], [5.17, 4.78, 10.47], [1.41, 1.34, 1.22], [0.27, 0.54, 4.79], [7.57, 2.64, 9.75], [4.96, 4.16, 3.48], [1.06, 1.21, 8.33], [2.06, 6.93, 4.76], [10.41, 6.15, 2.35], [1.79, 7.14, 10.04], [9.47, 3.28, 6.95], [5.34, 1.81, 1.36], [7.72, 1.71, 4.44], [11.04, 6.74, 7.25], [9.24, 7.6, 10.97], [8.04, 7.71, 7.64], [2.34, 4.61, 7.91], [3.08, 1.48, 5.71], [4.05, 2.03, 9.05], [8.14, 3.61, 1.74]], "O": [[9.48, 1.28, 5.81], [0.91, 3.01, 10.9], [8.25, 10.51, 2.94], [4.95, 1.42, 7.16], [7.56, 7.91, 9.8], [9.76, 6.92, 4.43], [5.38, 9.9, 10.08], [9.0, 9.11, 6.1], [7.15, 8.32, 3.93], [1.18, 8.16, 6.24], [3.85, 7.57, 5.63], [3.98, 6.01, 3.57], [9.17, 10.15, 10.78], [9.82, 5.54, 0.34], [1.28, 3.13, 2.52], [1.06, 2.4, 5.49], [7.13, 0.72, 0.49], [3.53, 8.24, 10.99], [7.2, 9.68, 7.96], [1.4, 0.08, 6.54], [9.05, 2.03, 2.84], [7.03, 0.16, 5.66], [3.77, 10.38, 5.56], [2.7, 6.66, 8.24], [2.58, 2.59, 7.65], [4.35, 2.97, 5.0], [0.95, 0.27, 10.25], [5.76, 3.33, 8.88], [9.02, 5.98, 6.83], [2.11, 8.29, 3.07], [8.74, 4.11, 8.88], [9.97, 4.04, 5.04], [7.58, 3.43, 5.9], [3.84, 1.3, 11.02], [10.26, 10.94, 8.12], [3.28, 4.13, 9.93], [0.52, 5.51, 9.02], [7.74, 0.89, 8.71], [4.33, 4.99, 6.96], [4.17, 3.61, 1.63], [6.48, 5.47, 4.44], [4.79, 8.55, 3.04], [2.15, 0.72, 3.79], [4.29, 8.92, 7.83], [10.94, 2.89, 8.32], [1.06, 5.65, 3.38], [6.5, 2.75, 3.0], [9.97, 8.0, 8.73], [3.07, 0.11, 8.55], [1.9, 6.15, 0.83], [9.22, 2.53, 0.15], [6.31, 7.31, 6.48], [5.45, 6.5, 9.23], [6.91, 8.86, 0.89], [9.72, 8.1, 2.03], [6.58, 3.51, 0.35], [5.15, 0.14, 2.68], [2.37, 10.45, 1.39], [10.87, 9.75, 3.98], [5.27, 6.36, 0.87], [10.84, 0.2, 1.77], [0.27, 8.38, 0.02], [8.67, 5.16, 2.87], [1.59, 9.01, 8.9], [1.3, 5.28, 6.04]], "Sn": [[9.01, 0.67, 1.33], [9.14, 8.8, 4.1], [8.6, 10.9, 6.98], [10.87, 9.75, 9.57], [2.48, 9.51, 7.11], [6.44, 9.69, 2.58], [8.46, 5.4, 4.9], [0.82, 3.95, 4.38], [10.45, 4.02, 10.01], [7.3, 10.33, 9.98], [4.55, 6.91, 7.48], [5.49, 7.22, 4.53], [5.6, 7.92, 10.65]]}}, "density": {"method": "The volume that VASP's r²SCAN+rVV10 gave after the learned potential's quench.", "known_error": "It was 4% from the measured density (root mean square) in 45 oxide glasses and dense films.", "g_per_cm3": 6.85}, "thermal_conductivity": {"method": "Calculated by the harmonic theory of Allen and Feldman, in r²SCAN+rVV10 without spin, by our plane-wave PAW DFT code. That relaxed the cell's atoms again at its volume, to 0.003 eV/Å, and found its force constants by perturbation theory, at 500 eV and Γ. They were interpolated to 4×4×4 wavevectors, with the long-ranged forces of the Born charges. A mode's diffusivity sums its couplings to the others by the heat flux, and we gave that sum's delta function a Gaussian's standard deviation of 1 meV, which is four spacings of the lower half of the modes. The modes have Bose–Einstein statistics, and the structure is frozen at every temperature. Anharmonicity, the long free paths of sound waves, any electrons' heat and a film's interfaces are left out.", "known_error": "It usually reads low, and it failed its check on films. For about 55 bulk oxide glasses at room temperature, it gave a median 0.8 of the measured value, and 0.65 to 1.1 for eight in ten. About a quarter of those were measured as diffusivities, which we multiplied by our own heat capacities. For 19 oxide and nitride films the median was 0.8 too, but that range was 0.5 to 1.6, and it predicted the changes between one laboratory's films no better than assuming none. In–Zn and In–Ga–Zn oxides read 0.45 to 0.75, and no oxide of Hf or Zr could be checked. Other temperatures are nearly unchecked, and the cold values can be much lower still, as Si₃N₄'s was at 100 K.", "at_300_k_w_per_m_k": 0.817, "along_x_y_and_z_at_300_k_w_per_m_k": [0.78, 0.823, 0.848], "by_temperature_w_per_m_k": {"100 K": 0.447, "150 K": 0.595, "200 K": 0.698, "250 K": 0.769, "300 K": 0.817, "400 K": 0.875, "500 K": 0.906, "600 K": 0.924}}, "dielectric_response": {"method": "Perturbation theory in r²SCAN+rVV10 by our DFT code, on a shifted 2×2×2 mesh, with the ions' part from the harmonic modes at Γ. One soft mode can dominate that part in a cell.", "known_error": "These weren't themselves checked against measurements. In 356 oxide cells both constants were a median 2% above those of a method in VASP, whose static constant erred by about 25% against measured oxides. That one was 1.6 to 1.8 times too high for five of nine films with much La or Zr, and only 0.4 to 0.6 of the four highest measured constants, those of Nb₂O₅, SrTa₂O₆, LaLuO₃ and a bismuth borate.", "electronic_dielectric_constant": 4.51, "static_dielectric_constant": 16.4, "mean_born_charges_e": {"In": 3.33, "O": -2.14, "Sn": 4.06}}, "run_times": ["r²SCAN+rVV10 relaxation, perturbation theory with a field and Allen–Feldman sums in our DFT code (104 atoms): 834 s on 16 vCPUs (AMD EPYC)."]}